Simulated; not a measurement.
{"film": "amorphous In–Zn oxide (In:Zn = 1:5)", "defect": "one added H", "method": "Plane-wave PAW DFT in VASP 6.6.1, with the potentials In_d, Ga_d_GW, Zn, O and H, at 450 eV, in a periodic amorphous cell of about 72 metal atoms, made self-consistent at the one k-point (¼, ¼, ¼). Each run begins with a rough one in PBEsol, which in a charged cell gives a BRMIX warning, as it starts from neutral atoms. Every run is a single point at a structure that r²SCAN relaxed in our DFT code, in a cell that a learned potential had quenched. A defect's structure is a minimum from a search about one site. It needn't be the lowest there, nor its charge the stable one. The cell has one defect for about 100 O, and a uniform background cancels any charge. Its O are matched to the perfect film's by the least movement, which also names any vacant site, and a distance from the defect is from the nearest of that site and its H. r²SCAN and LAK are meta-GGAs, and HSE06 is a screened hybrid. A hyperfine coupling, as ESR or ENDOR sees it, is between the cell's one unpaired electron and a nucleus, with the atoms at rest, scalar relativity and no spin–orbit coupling. It has an isotropic (Fermi contact) part and a dipolar one, and its principal values include both. The core's polarisation is included for O, and left out for the metals. The nuclear g-factors are 5.586 for ¹H, −0.758 for ¹⁷O, 1.231 for ¹¹⁵In, 1.344 for ⁶⁹Ga and 0.350 for ⁶⁷Zn, from PySCF's table. An atom's spin is that within its own sphere, so the atoms' spins add up to less than one, and H's small sphere holds only about 37% of a neutral H atom's. The spread is the share of the atoms over which the spin lies, by the participation ratio of their spins' sizes. The pattern's standard deviation is that in field of all the ESR lines together, resolved splittings included, from the couplings of all the cell's In, Ga and H, taken as those isotopes, over all directions, at a g of 2 and in a much greater field. It isn't one line's width, and where one nucleus gives most of it, ESR may see separate lines. In, Ga and Zn count as bonded to O within 2.65, 2.35 and 2.5 Å, and to H within 2.45, 2.2 and 2.25, and H to O within 1.3.", "film's_making": "The film is modelled by 6 cubic, periodic and stoichiometric cells of 150 atoms, with no surface and no hydrogen of their own. A learned potential cooled each from a melt, at 30 K/ps from 1,900 to 700 K, at no pressure. Most compositions were cooled more slowly, but those like this one then tend to crystallise. 2 more of this film's cells were dropped for beginning to crystallise. r²SCAN relaxed the cells to zero pressure, though a cube keeps a shear stress of about 1 GPa, and aged them: it put a vacancy (neutral, and +2) or a proton at each O, or a hydride beside each metal atom, relaxed, undid that and relaxed again, and kept any form that was over 0.04 eV lower with no O–O or metal–metal bond. A wider search can still find lower ones. A sputtered or ALD film isn't made so, and its structure may differ.", "known_errors": "Such a form is almost never the stable one, and many sites have none. Of about 2,100, 99% lay over the mean of the two neighbouring charges in HSE06, and a neutral H atom by 1.7 to 3.2 eV. In eight small radicals in r²SCAN, each element's largest principal values were on average within 3% of those of PySCF with all electrons. In another, whose spin lies in a p orbital of O, r²SCAN's isotropic part there was 50% too large, and HSE06's 4%. At a Zn with spin in its d shell, the core's term that is left out can exceed the isotropic coupling. In six defects' cells in r²SCAN, four k-points moved the largest isotropic coupling by at most 3%, though in three the gap closed, so a larger cell, which wasn't tried, might not hold the electron so. LAK's and HSE06's values are at r²SCAN's structure, and would differ at their own. No second code has repeated a film.", "lab_check": "Against the largest principal values at ten nuclei, of interstitial Zn in ZnSe, H in CaF₂, muonium in MgO and the radicals ZnH, GaO and InO, HSE06's median miss was 5%, with eight within 30%, which passes our bars of 15% and three quarters. r²SCAN's was 5%, and LAK's 6%. But the only Ga and In among them, in GaO and InO, were 46 and 68% too small in HSE06, 30 and 44% in r²SCAN, and 10 and 12% in LAK. We found no measured coupling of a vacancy, or in a film.", "series": "Hyperfine couplings: added H atoms in amorphous In–Zn oxide (In:Zn = 1:5)", "cell": {"name": "cell 4, site 115", "atoms_with_no_defect": "In12 Zn60 O78", "side_Å": 12.29, "film's_density_g/cm³": 5.92}, "charge": "0", "hydrogen_is": "H on metal", "about_this_form": ["This form is a minimum in r²SCAN, but not in HSE06. Relaxing it in HSE06 in our DFT code led to another structure, with a move of 2.7 Å and a formation energy about 2.3 eV lower, whose highest electron lies in the conduction band. All values here, HSE06's included, are at r²SCAN's structure."], "electrons": "one fewer than O²⁻, OH⁻, H⁻ and H₂ need, as with a neutral H atom or a hole on O", "energy_over_the_mean_of_the_two_neighbouring_charges'_forms_(at_−1,_the_one_that_was_searched_as_H⁻_on_metal)_in_HSE06_in_dft,_which_is_positive_if_this_form_is_never_the_stable_one_eV": 2.17, "spin's_spread": {"r²SCAN": 0.069, "LAK": 0.068, "HSE06": 0.055}, "atom_with_the_most_spin_in_its_sphere": {"r²SCAN": "H 150", "LAK": "O 98", "HSE06": "H 150"}, "nuclei,_which_are_any_H_and_the_atoms_with_the_most_spin_or_contact_density": [{"nucleus": "¹H of atom 150", "neighbours_(and_how_many_O_each_metal_has)": "Zn at 1.67 Å (4 O), Zn at 1.72 Å (3 O); nearest O at 2.33 and 2.37 Å", "spin_in_s,_p_and_d": {"r²SCAN": "0.142 0.001 0.000", "LAK": "0.139 0.001 0.000", "HSE06": "0.181 0.000 0.000"}, "isotropic_coupling_MHz": {"HSE06": 695}, "principal_values_MHz": {"HSE06": [693, 696, 697]}}, {"nucleus": "¹⁷O of atom 98", "neighbours_(and_how_many_O_each_metal_has)": "Zn at 1.89 Å (4 O), Zn at 2.03 Å (4 O), Zn at 2.10 Å (5 O), Zn at 2.10 Å (4 O)", "from_the_defect_Å": 2.77, "in_the_perfect_film": "Zn at 1.88 Å (4 O), Zn at 2.01 Å (4 O), Zn at 2.06 Å (4 O), Zn at 2.09 Å (4 O)", "moved_from_there_Å": 0.07, "spin_in_s,_p_and_d": {"r²SCAN": "0.004 0.138 0.000", "LAK": "0.004 0.144 0.000", "HSE06": "0.004 0.152 0.000"}, "isotropic_coupling_MHz": {"HSE06": -21.6}, "principal_values_MHz": {"HSE06": [6.7, 7.1, -78.7]}}, {"nucleus": "¹⁷O of atom 115", "neighbours_(and_how_many_O_each_metal_has)": "Zn at 1.94 Å (4 O), Zn at 1.95 Å (4 O), Zn at 2.01 Å (4 O), Zn at 2.03 Å (4 O)", "from_the_defect_Å": 2.41, "in_the_perfect_film": "Zn at 1.95 Å (4 O), Zn at 1.96 Å (4 O), Zn at 1.96 Å (4 O), Zn at 2.01 Å (4 O)", "moved_from_there_Å": 0.06, "spin_in_s,_p_and_d": {"r²SCAN": "0.003 0.093 0.000", "LAK": "0.004 0.098 0.000", "HSE06": "0.004 0.095 0.000"}, "isotropic_coupling_MHz": {"HSE06": -26.0}, "principal_values_MHz": {"HSE06": [-7.6, -7.8, -62.6]}}, {"nucleus": "⁶⁷Zn of atom 68", "neighbours": "O at 1.97, 2.02, 2.03 and 2.10 Å; H at 1.67 Å; nearest metal Zn at 2.73 Å", "from_the_defect_Å": 1.67, "in_the_perfect_film": "O at 1.96, 1.97, 2.02 and 2.06 Å; nearest metal Zn at 2.68 Å", "moved_from_there_Å": 0.1, "spin_in_s,_p_and_d": {"r²SCAN": "-0.007 0.013 0.072", "LAK": "-0.007 0.012 0.077", "HSE06": "-0.009 0.017 0.068"}, "isotropic_coupling_MHz": {"HSE06": -45.1}, "principal_values_MHz": {"HSE06": [-27.7, -43.9, -63.7]}}, {"nucleus": "⁶⁷Zn of atom 35", "neighbours": "O at 1.92, 1.95 and 1.96 Å; H at 1.72 Å; nearest metal Zn at 2.84 Å", "from_the_defect_Å": 1.72, "in_the_perfect_film": "O at 1.86, 1.91 and 1.94 Å; nearest metal Zn at 2.82 Å", "moved_from_there_Å": 0.22, "spin_in_s,_p_and_d": {"r²SCAN": "-0.006 0.010 0.046", "LAK": "-0.006 0.009 0.047", "HSE06": "-0.007 0.013 0.044"}, "isotropic_coupling_MHz": {"HSE06": -36.0}, "principal_values_MHz": {"HSE06": [-23.4, -36.6, -48.1]}}, {"nucleus": "⁶⁷Zn of atom 48", "neighbours": "O at 1.89, 2.00, 2.01 and 2.02 Å; nearest metal Zn at 2.82 Å", "from_the_defect_Å": 2.85, "in_the_perfect_film": "O at 1.88, 2.00, 2.01 and 2.03 Å; nearest metal Zn at 2.84 Å", "moved_from_there_Å": 0.05, "spin_in_s,_p_and_d": {"r²SCAN": "-0.002 -0.002 0.003", "LAK": "-0.002 -0.002 0.003", "HSE06": "-0.002 -0.002 0.001"}, "isotropic_coupling_MHz": {"HSE06": -7.3}, "principal_values_MHz": {"HSE06": [-7.0, -7.3, -7.7]}}, {"nucleus": "⁶⁷Zn of atom 44", "neighbours": "O at 1.95, 1.98, 1.99 and 2.00 Å; nearest metal Zn at 2.77 Å", "from_the_defect_Å": 3.06, "in_the_perfect_film": "O at 1.95, 1.96, 1.98 and 2.03 Å; nearest metal Zn at 2.76 Å", "moved_from_there_Å": 0.08, "spin_in_s,_p_and_d": {"r²SCAN": "-0.001 -0.002 0.005", "LAK": "-0.002 -0.002 0.005", "HSE06": "-0.001 -0.002 0.003"}, "isotropic_coupling_MHz": {"HSE06": -5.8}, "principal_values_MHz": {"HSE06": [-5.4, -5.6, -6.5]}}], "ESR_pattern's_standard_deviation_mT": {"whole": {"r²SCAN": 10.3, "LAK": 10.0, "HSE06": 12.7}, "without_the_nucleus_that_adds_most": {"r²SCAN": 2.7, "LAK": 2.7, "HSE06": 2.5}}, "run_times": ["r²SCAN single point with spin, and hyperfine couplings, in VASP (151 atoms): 1,840 s on 16 vCPUs (AMD EPYC).", "LAK single point with spin, and hyperfine couplings, in VASP (151 atoms): 2,243 s on 16 vCPUs (AMD EPYC).", "HSE06 single point with spin, and hyperfine couplings, in VASP (151 atoms): 2,728 s on 32 vCPUs (Intel Xeon)."]}